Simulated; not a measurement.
{"formula": "MnPdCu2", "space_group": "P4/mmm", "property": "magnetic moments under pressure", "method": {"name": "r²SCAN, from cells of slightly less and more volume with the shape and atoms relaxed, at 0 K", "program": "dft", "known_error": "In our tests of r²SCAN on three strongly magnetic metals, the net moment's fall with pressure was within 12% of the measured one in two of them, but three times too small in YFe₂, and in 29 crystals whose d ln m/d ln V was 1 or more, another meta-GGA found no magnetic order in half, and typically differed by a factor of two in the rest."}, "notes": ["The remaining notes are on the crystal's structure and ground state.", "r²SCAN can give a metal moments that are too large, or that the real one lacks, and can choose the wrong order."], "structure": {"cell": {"a": 3.755, "c": 3.75}, "sites": [["Mn", "1a", 0, 0, 0], ["Pd", "1c", 0.5, 0.5, 0], ["Cu", "2e", 0, 0.5, 0.5]], "relaxed_in": "r²SCAN", "starting_structure": "a calculated one from the Open Quantum Materials Database"}, "values": {"log_moment_slope_with_log_volume": 0.15, "hydrostatic_bulk_modulus_GPa": 150}, "ground_state": {"method": "r²SCAN", "program": "dft", "energy_above_hull_meV_per_atom": 57, "magnetic_order": "ferromagnetic"}, "notes_on_the_results": {"notes": ["With 2% less and more volume (steps of 0.02 in ln V), and the shape and atoms relaxed, in the same magnetic order, the pressure changes by +3.14 and −2.84 GPa, which is a bulk modulus of 150 GPa. Each 1% of volume changes a by 0.31% and c by 0.39%.", "The integral of the spin density's size, which is 1.25 μB per atom, changes by −0.30% when squeezed and by +0.29% when stretched, so d ln m/d ln V is 0.15. The net moment changes by −0.015 and +0.014 μB per formula unit."]}, "run_times": {"this_property": ["r²SCAN relaxation in a fixed cell, 5 runs (4 atoms, 3,888 k-points, spin-polarised, 1 step): 7 to 19 s each on 16 vCPUs, summing to 57 s."]}}